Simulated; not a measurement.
{"what": "Modifying a surface, as before an etch: added S, on bare Cu(111)", "coverage": "6 S atoms in the cell, which is 9.1 per nm², or 1/2 for each (1×1) cell of the unreconstructed face", "series": "The coverage changes, through 1, 3, 4, 6, 9 and 12 in the cell.", "method": "Plane-wave PAW DFT in our DFT code, with a smooth cutoff centred on 570 eV, a shifted 4×4 mesh, a dipole correction, and Gaussian smearing of 0.2 eV, extrapolated to zero. Slabs and gases were relaxed in r²SCAN+rVV10. RPBE and rev-vdW-DF2 are single points on the r²SCAN+rVV10 structures and lattice, and of those only rev-vdW-DF2 has dispersion. The cell keeps the untreated lattice, so a modified layer can be strained. Energies have no zero-point, thermal or spin–orbit terms, and none is a barrier. Each slab's energy had a search for lower electronic states, spin-polarised ones included. Each gas is the lowest of a few shapes, in each functional's own lowest spin, which needn't be the measured ground state.", "starting_surface": "Cu₆₀, over 65.9 Å². The slab was cut from the bulk crystal, with 5 atomic layers. The lowest 2 are held at the bulk's places.", "search": "Basin hopping with short anneals, on the learned potentials PET-MAD-XS and PET-MAD-S (1.6), which have no spin, tried 11,900 structures, with the added atoms on the surface, in its bonds and beneath it. From the lowest, 200 more were tried on another learned potential. The lowest structures on like materials and with other added elements were also tried here, first on a learned potential. The structure shown was missed by this coverage's own search, and made from the lowest on a material with other elements of the same groups. The surface's own atoms could move, but none was added or lost. A structure didn't count if a molecule had come off, if two like added atoms had bonded, if one lay among the held atoms, or if it stood over 6 Å above the starting top. DFT calculated 21 of them and relaxed 15, with PET-MAD-S choosing the optimiser's steps. DFT ranked them without spin, apart from the few that had a search for lower states, and then tried 17 of the others again with spin. The lowest in this cell needn't be the real surface's form, nor one that it can reach.", "known_errors": "This kind's check against measurements passed for structures, and missed for energies and levels. In r²SCAN+rVV10, 25 bond lengths of adatoms on metals, Si and Ge were off by a mean 1.3% (0.03 Å), and the commonest site was right in all 30 layers, though for I on Ni(100) the lowest structure was a rebuilt one, and not the measured overlayer. It overbound H, O, Cl and I on metals by a mean 12% of the bond to the free atom (0.41 eV in 14 cases, against a mark of 8%), and by 28% in the four with a halogen. On those 14, rev-vdW-DF2 erred by 12% and RPBE by 5%. They take the lowest calculated coverage, which can be below the measured one. In r²SCAN+rVV10, eight changes of a work function, ionisation energy or electron affinity were off by a mean 38% (0.51 eV, against a mark of 25%), and 11 of 12 measured signs were right. The largest error was 87% (2.6 eV), for O on diamond, where the search found a rebuilt layer that the real surface needn't have. Against nine measured enthalpies of reactions among main-group gases, the bare electronic energies were off by a mean 2% (0.16 eV) in r²SCAN+rVV10, 8% in RPBE, 5% in rev-vdW-DF2 and 2% in HSE06. Against four of tungsten's fluorides, which also lack spin–orbit coupling, r²SCAN+rVV10 overbound by a mean 7% (0.9 eV). Removal energies haven't been checked against measurements, and aren't etch rates. They can jump by several eV between coverages, with how well the hole heals. Of about 1,600 whose remaining atoms another calculation also reached, a fifth were over 10% lower with the rest in its lowest known form. RPBE's removal energies can be far below the others'. In one test each on Si, TiN and HfO₂, relaxing the slabs in RPBE at its own volume raised them by 1, 5 and 19% (up to 0.65 eV), which closed under a fifth of that difference. A second search, twice as hard and from another seed, ended over 0.05 eV a cell above or below the first in 3 of 78 plain overlayers, and in 33 of 76 rebuilt layers. Those 33 differed by a median 3% of the mean reaction energy (0.04 eV), and four by over 10%. On the same structures and one k-point, VASP differed from our DFT code by a mean 0.7% in both 173 reaction energies (0.01 eV) and 100 removal energies (0.03 eV). Lower structures can still have been missed. A rebuilt layer's shift of levels depends on the structure that its search ended in, which all the methods share. In 76 such layers a second search moved it by a mean 22% (0.24 eV) in r²SCAN+rVV10, and by up to 2 eV, with a change of sign. It moved 78 plain overlayers' shifts by a mean 4%, and seven of those by 0.05 to 0.5 eV.", "lowest_structure_in_r²SCAN+rVV10": "Back bonds broken in the cell: 20. Added atoms that lie beneath a neighbour: 0. Atoms other than H, N, O, S and halogens that lie over 1.2 Å from the starting places that they best match: 3 Cu (up to 4.4 Å; 3 lifted by over 1.5 Å, and at most 2.3). New bonds among the surface's own atoms: 3 Cu–Cu.", "reaction_energies_eV (negative is downhill)": [{"reaction": "1/2 S₂(g) → S(surface)", "mean_from_the_starting_surface": {"r²SCAN+rVV10": -1.86, "RPBE": -1.14, "rev-vdW-DF2": -1.64}, "methods_on_its_sign": "they agree", "mean_from_4_to_6_in_the_cell": {"r²SCAN+rVV10": -1.19, "RPBE": -0.68, "rev-vdW-DF2": -1.1}}, {"reaction": "S(g) → S(surface)", "mean_from_the_starting_surface": {"r²SCAN+rVV10": -4.28, "RPBE": -3.48, "rev-vdW-DF2": -4.1}, "methods_on_its_sign": "they agree"}, {"reaction": "H₂S(g) → S(surface) + H₂(g)", "mean_from_the_starting_surface": {"r²SCAN+rVV10": -1.04, "RPBE": -0.38, "rev-vdW-DF2": -0.87}, "methods_on_its_sign": "they agree"}], "taking_off_an_atom": {"about": "The energy to take one atom of the surface into the gas, alone or with ligands from within 5 Å. PET-MAD-S ranked up to 12 unlike atoms that have enough within that reach, mostly with only their own and the nearest others, and DFT relaxed what the easiest of those left behind. That had no further search, so each value is an upper bound on its reaction's energy in this cell. A lone atom was taken from a modified site. Bonds and moves are net changes, since a like atom can drop into the hole. Only these products were tried.", "from_this_surface": [{"leaves_as": "Cu(g)", "its_unpaired_electrons_in_r²SCAN+rVV10": 1, "energy_eV": {"r²SCAN+rVV10": 4.0, "RPBE": 2.94, "rev-vdW-DF2": 3.49}, "methods_on_the_sign": "they agree", "bonds_cut": {"Cu–Cu": 4, "Cu–S": 2}, "net_bonds_gained_by_the_rest": {"Cu–S": 1}, "atoms_tried": 12, "largest_move_of_the_rest_Å": 0.47}], "from_the_starting_surface": [{"leaves_as": "Cu(g)", "its_unpaired_electrons_in_r²SCAN+rVV10": 1, "energy_eV": {"r²SCAN+rVV10": 5.08, "RPBE": 3.77, "rev-vdW-DF2": 4.41}, "methods_on_the_sign": "they agree", "bonds_cut": {"Cu–Cu": 9}, "atoms_tried": 1, "largest_move_of_the_rest_Å": 0.04}]}, "the_modified_layer": {"about": "All in r²SCAN+rVV10, as means over each group. For the surface's own atoms, two numbers are the values before and after the modification. Bonds are judged by distance. A back bond joins two of the starting surface's atoms, other than H and terminal groups, and counts as broken once it's 25% longer or another atom has gone into it. ICOHP (more negative for a stronger covalent bond, and not a bond energy) and the bond order ICOBI come from our DFT code's own, still provisional projection, and compare only between bonds of the same elements. Bader's charges are left out where their basins are in doubt. Löwdin's depend on the projection, and show only trends.", "added_atoms": [{"atoms": "3 S, bonded to 7 Cu", "height_over_those_Å": 0.73, "Bader_charge_e": -0.74, "Löwdin_charge_e": -0.73, "S–Cu": {"length_Å": 2.411, "range_Å": [2.25, 2.65], "ICOHP_eV": -1.23, "ICOBI": 0.16}}, {"atoms": "2 S, bonded to 4 Cu", "height_over_those_Å": 0.95, "Bader_charge_e": -0.75, "Löwdin_charge_e": -0.75, "S–Cu": {"length_Å": 2.271, "range_Å": [2.13, 2.44], "ICOHP_eV": -2.08, "ICOBI": 0.31}}, {"atoms": "1 S, bonded to 3 Cu", "height_over_those_Å": 0.9, "Bader_charge_e": -0.67, "Löwdin_charge_e": -0.7, "S–Cu": {"length_Å": 2.187, "range_Å": [2.12, 2.31], "ICOHP_eV": -2.69, "ICOBI": 0.43}}], "lowest_and_highest_added_atom_over_the_starting_top_Å": [-0.11, 2.47], "mean_distance_to_the_nearest_like_added_atom_Å": {"S": 3.36}, "the_surface's_atoms": [{"atoms": "10 Cu, bonded to 1 S of the added atoms", "rise_Å": 0.0, "Bader_charge_e": [0.0, 0.13], "change_of_Löwdin_charge_e": 0.15, "back_bonds_an_atom": {"before": 10.8, "kept": 9.9, "broken": 0.9, "new": {"Cu": 0.2}}, "kept_back_bonds": {"to": "Cu", "length_Å": [2.513, 2.526], "ICOHP_eV": [-0.83, -0.8], "ICOBI": [0.109, 0.104]}}, {"atoms": "2 Cu, bonded to 2 S of the added atoms", "rise_Å": 0.1, "Bader_charge_e": [-0.03, 0.23], "change_of_Löwdin_charge_e": 0.3, "back_bonds_an_atom": {"before": 9.0, "kept": 8.5, "broken": 0.5}, "kept_back_bonds": {"to": "Cu", "length_Å": [2.512, 2.535], "ICOHP_eV": [-0.85, -0.75], "ICOBI": [0.122, 0.105]}}, {"atoms": "3 lifted Cu, bonded to 2 S of the added atoms", "rise_Å": 2.2, "Bader_charge_e": [-0.03, 0.42], "change_of_Löwdin_charge_e": 0.39, "back_bonds_an_atom": {"before": 9.0, "kept": 1.3, "broken": 7.7, "new": {"Cu": 1.3}}, "kept_back_bonds": {"to": "Cu", "length_Å": [2.518, 2.596], "ICOHP_eV": [-0.92, -0.49], "ICOBI": [0.134, 0.079]}}, {"atoms": "4 Cu, bonded to 3 S of the added atoms", "rise_Å": 0.18, "Bader_charge_e": [-0.01, 0.33], "change_of_Löwdin_charge_e": 0.3, "back_bonds_an_atom": {"before": 9.8, "kept": 8.0, "broken": 1.8}, "kept_back_bonds": {"to": "Cu", "length_Å": [2.513, 2.602], "ICOHP_eV": [-0.85, -0.65], "ICOBI": [0.116, 0.093]}}], "broken_back_bonds_in_the_cell": 20}, "levels_eV": {"work_function_before_and_after": {"r²SCAN+rVV10": [4.95, 5.11], "RPBE": [4.66, 4.85], "rev-vdW-DF2": [5.06, 5.2]}, "its_change": {"r²SCAN+rVV10": 0.17, "RPBE": 0.19, "rev-vdW-DF2": 0.14}}, "other_structures": {"others_that_r²SCAN+rVV10_relaxed_to_within_0.01_to_0.2_eV_a_cell": 5, "some_with_other_sites_or_bonds (which needn't be the next lowest)": [{"r²SCAN+rVV10_energy_above_this_one_eV_a_cell": 0.03, "added_atoms": "2 S bonded to 4 Cu; 2 S bonded to 7 Cu; 1 S bonded to 3 Cu; 1 S bonded to 5 Cu, with at least one of those over 0.6 Å above it. Broken bonds of the surface's own: 18. New ones: 3."}, {"r²SCAN+rVV10_energy_above_this_one_eV_a_cell": 0.14, "added_atoms": "1 S bonded to 3 Cu; 1 S bonded to 4 Cu; 1 S bonded to 5 Cu; 1 S bonded to 5 Cu, with at least one of those over 0.6 Å above it; 1 S bonded to 6 Cu, with at least one of those over 0.6 Å above it; 1 S bonded to 7 Cu. Broken bonds of the surface's own: 21. New ones: 2."}, {"r²SCAN+rVV10_energy_above_this_one_eV_a_cell": 2.25, "added_atoms": "6 S bonded to 3 Cu, in an fcc hollow. Broken bonds of the surface's own: 0."}]}, "structure": {"about": "Relaxed in r²SCAN+rVV10, in Cartesian Å, and without its 36 deepest atoms.", "cell": [[8.721, 0.0, 0.0], [-4.36, 7.553, 0.0], [0.0, 0.0, 28.0]], "added": ["S 1.51 1.91 12.66", "S 0.50 6.88 12.32", "S 4.41 5.09 12.31", "S -0.57 4.09 10.19", "S 8.17 0.87 10.12", "S 5.44 2.48 10.09"], "others": ["Cu 2.98 3.44 12.46", "Cu 3.04 0.48 12.38", "Cu 2.43 5.98 12.36", "Cu 1.37 2.51 10.44", "Cu 5.89 0.09 10.39", "Cu -2.86 4.95 10.39", "Cu -0.69 6.37 10.35", "Cu -2.84 7.50 10.26", "Cu 3.70 6.18 10.24", "Cu 1.49 5.07 10.20", "Cu 3.55 3.77 10.14", "Cu 3.55 1.26 10.13", "Cu -1.45 2.52 8.25", "Cu -1.43 5.06 8.22", "Cu 0.73 3.79 8.19", "Cu 0.73 1.24 8.17", "Cu -3.59 6.23 8.17", "Cu 0.75 6.35 8.17", "Cu 2.91 7.52 8.16", "Cu -1.46 7.53 8.15", "Cu 5.07 3.78 8.13", "Cu 2.83 2.52 8.12", "Cu 5.08 1.25 8.12", "Cu 2.90 5.04 8.11"]}, "run_times": ["r²SCAN+rVV10 relaxation of the starting surface in our DFT code, with other functionals' single points (60 atoms): 831 s on 16 vCPUs (AMD EPYC).", "r²SCAN+rVV10 relaxations of a gas in our DFT code, with other functionals' single points, 5 runs (1 to 3 atoms): 29 to 671 s each on 8 vCPUs (AMD EPYC).", "relaxations with the treatment undone, on the learned potential PET-MAD-S (1.6): 22 s on 32 vCPUs (AMD EPYC 9755).", "r²SCAN+rVV10 relaxations of the surfaces that products leave behind, in our DFT code, with other functionals' single points, 2 runs (59 to 65 atoms): 465 to 1,370 s each on 32 vCPUs (AMD EPYC, AMD EPYC 9755).", "basin hopping on the learned potentials PET-MAD-XS and PET-MAD-S (1.6), 2 runs (66 atoms): 727 to 1,441 s each on 16 vCPUs (Intel Xeon).", "random changes to structures, with no calculation: 11 s on 4 vCPUs (Intel Xeon).", "relaxations with a learned potential, and not DFT, 3 runs (66 atoms): 1 to 20 s each on one shared H100.", "r²SCAN+rVV10 relaxations of a coverage's candidates in our DFT code, with other functionals' single points, 3 runs (66 atoms): 1,245 to 4,092 s each on 32 vCPUs (AMD EPYC, AMD EPYC 9755, Intel Xeon 6975P-C)."]}